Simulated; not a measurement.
{"formula": "LaNiC2", "space_group": "Amm2", "property": "the elastic constants, and the bulk, shear and Young's moduli, in HSE06+D3", "method": {"name": "small strains in HSE06, starting from the crystal as relaxed in HSE06+D3", "program": "dft", "run_in": "HSE06+D3", "as_run": ["The DFT code strained the relaxed crystal in HSE06+D3. Its stresses are corrected for a coarse k-mesh by runs of r²SCAN+rVV10. r²SCAN+rVV10 has next to no gap there, so a second coarse mesh checks that correction."], "in_general": "The crystal is relaxed in HSE06, with D3 dispersion if its ground state is in HSE06+D3 or has layers, chains or molecules, and strained slightly along each independent direction, in its magnetic order. Each cell's atoms are relaxed on a coarse k-mesh, and r²SCAN's change of stress on a fine one corrects for that, except in magnetic, correlated or nearly gapless insulators. The moduli are Hill's means at 0 K. The DFT code relaxes the crystal and each strained cell's atoms, and gives the stresses. Our own scripts combine them and fit the constants.", "caveats": ["Those differ slightly, which adds to the error of any difference between the runs, and can by itself fail a check."]}, "notes": ["The DFT code strained the relaxed crystal in HSE06+D3. Its stresses are corrected for a coarse k-mesh by runs of r²SCAN+rVV10. r²SCAN+rVV10 has next to no gap there, so a second coarse mesh checks that correction."], "structure": {"cell": {"a": 3.896, "b": 4.494, "c": 6.077}, "sites": [["La", "2a", 0, 0, 0], ["Ni", "2b", 0.5, 0, 0.392], ["C", "4e", 0.5, 0.1499, 0.6973]], "relaxed_in": "HSE06+D3", "starting_structure": "a calculated one from the Materials Project"}, "values": {"bulk_modulus_in_HSE06+D3_in_GPa": 154, "shear_modulus_in_HSE06+D3_in_GPa": 95, "Young's_modulus_in_HSE06+D3_in_GPa": 237}, "notes_on_the_results": {"notes": ["Elastic constants in GPa (atoms relaxed under strains of about 2%, x along a and y in the plane of a and b): C₁₁ = 217, C₁₂ = 90.1, C₁₃ = 81.1, C₂₂ = 323, C₂₃ = 125, C₃₃ = 285, C₄₄ = 134, C₅₅ = 95.1, C₆₆ = 80.6.", "A polycrystal, by Hill's mean: bulk modulus 154 GPa, shear modulus 95.2 GPa, Young's modulus 237 GPa, Poisson's ratio 0.24.", "With 729 k-points on the coarse mesh in place of 512, the bulk and shear moduli are 154 and 95.3 GPa, and single strains' stiffnesses move by up to 1%.", "Held at HSE06+D3's lattice and not its own, and with its atoms relaxed, r²SCAN+rVV10 gives a bulk modulus of 168 GPa and a shear modulus of 91.4 GPa."], "on_the_method": {"caveats": ["With 729 k-points on the coarse mesh in place of 512, the bulk and shear moduli are 154 and 95.3 GPa, and single strains' stiffnesses move by up to 1%."]}}, "run_times": {"this_calculation": ["r²SCAN+rVV10 relaxation in a fixed cell for the elastic constants, 7 runs (4 atoms, 7,600 k-points): from 78 s (5 steps) to 5.0 min (6 steps) on 16 vCPUs, summing to 18 min.", "HSE06+D3 relaxation in a fixed cell for the elastic constants, 6 runs (4 atoms, 8×8×8 k-mesh): from 3.5 min to 9.4 min (both of those: 5 steps) on 16 vCPUs (AMD EPYC), summing to 28 min.", "r²SCAN+rVV10 single point for the elastic constants, 12 runs (4 atoms): from 7 s (8×8×8 k-mesh) to 9 s (9×9×9 k-mesh) on 4 vCPUs (AMD EPYC), summing to 98 s.", "r²SCAN+rVV10 single point for the elastic constants, 6 runs (4 atoms, 7,600 k-points): 19 to 51 s each on 16 vCPUs, summing to 3.0 min.", "HSE06+D3 single point for the elastic constants, 6 runs (4 atoms, 9×9×9 k-mesh): 76 s to 2.9 min each on 16 vCPUs, summing to 11 min.", "Together these used 16 vCPU-hours."]}}